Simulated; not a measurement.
{"formula": "Hf2Ru5GaB2", "space_group": "P4/mbm", "property": "optical response and colour of a metal", "method": {"name": "r²SCAN", "program": "dft", "known_error": "In our tests on 21 metals, its reflectance near 633 nm missed the measured one by 4 percentage points in the median, but by 19 to 28 in copper, TiN and AuAl₂, and in an earlier test by 38 in VN."}, "notes": ["The spectrum is that of independent particles, without local fields or spin–orbit coupling. The free electrons' damping isn't calculated, but taken as 0.1 eV. The transitions between bands are smeared by 0.1 eV, and their lifetimes, which would smooth peaks and dips, are left out.", "A reflectance is a flat surface's at normal incidence, and the colour is that of its mirror reflection in daylight. They and ε are means over polarisations. The film is free-standing and has that mean ε, and the sunlight is AM1.5G. The sphere is far smaller than the wavelength, and a value for a range is a mean over photon energy. The dip is the lowest clear local minimum from 390 to 750 nm, and its place is only rough.", "The lowest plasmon is taken as the first energy at which ε₁ rises through zero with an ε₂ under 2, or under 5 if that zero is sharp. The strongest peak of energy loss can lie far higher. Over 8 eV ε₁ often grazes zero, so the plasmon can be many eV wide, and another zero could have counted. Its energy hasn't been tested against measurement."], "structure": {"cell": {"a": 9.287, "c": 3.057}, "sites": [["Hf", "4g", 0.1754, 0.6754, 0], ["Ru", "2c", 0, 0.5, 0.5], ["Ru", "8j", 0.0707, 0.215, 0.5], ["Ga", "2a", 0, 0, 0], ["B", "4g", 0.3753, 0.8753, 0]], "relaxed_in": "r²SCAN", "starting_structure": "a calculated one from the Alexandria database"}, "values": {"unscreened_plasma_energy_of_free_electrons_eV": 3.62, "least_unscreened_plasma_energy_over_polarisations_eV": 2.75, "polarisation_of_plasmon_and_onset": "along c", "lowest_plasmon_eV": 14.74, "interband_onset_eV": null, "reflectance_percent": {"450 nm": 47, "550 nm": 44, "633 nm": 44, "650 nm": 44}, "permittivity_at_633_nm": {"ε1": 10, "ε2": 15}, "dip_in_reflectance": {"wavelength_nm": 660, "reflectance_percent": 43}, "interband_ε2": {"0.5 eV": 52, "0.75 eV": 33, "1 eV": 23, "1.25 eV": 20, "1.5 eV": 16, "2 eV": 15, "3 eV": 20, "5 eV": 11}, "colour_CIELAB": {"L*": 72, "a*": 1, "b*": -3, "C*": 3}, "sunlight_absorbed_by_an_opaque_piece_percent": 49, "daylight_through_a_10_nm_film_percent": 27, "width_of_hyperbolic_range_eV": 0.0, "absorption_of_a_small_sphere_in_water_um2_per_um3": {"400 to 700 nm": 8.9, "700 to 1350 nm": 6.5}, "mean_interband_ε2_from_800_to_2500_nm": 27}, "ground_state": {"method": "r²SCAN", "program": "dft", "energy_above_hull_meV_per_atom": 0, "magnetic_order": "none"}, "notes_on_the_results": {"notes": ["The free electrons' plasma energy is 3.62 eV (2.8 across c and 4.9 along c). The plasmon is given for light polarised along c, where the crystal conducts best. That polarisation's ε₁ first rises through zero at 1.12 eV, but with an ε₂ of 13 that is too damped to count as a plasmon. The lowest zero that is sharp, or has little loss, is the plasmon at 14.74 eV.", "Up to 8 eV, the mean ε₂ of the transitions between bands has a local peak of 21 at 3.3 eV. For light polarised along c, the ε₂ of the transitions between bands is already over 1 at 0.3 eV, the lowest energy that is looked at, so no onset is given. A clear window, in which it stays under 1 just above the plasmon, is looked for only where the plasmon lies under 5 eV.", "At 633 nm, depending on the polarisation, it reflects 45% across c and 41% along c, a contrast of 4 points.", "The absorption of a small sphere of it in water has no strong, clear peak between 0.5 and 5 eV, but rises to 44 μm² per μm³ by 5 eV. The sphere's plasmon needs ε₁ near −3.5 and a small ε₂.", "From 3.80 eV to 4.49 eV, ε₁ is negative for one polarisation and positive for another, and that is the widest of several such stretches. But to count as hyperbolic it has to be larger in size than ε₂ in both, and no such range is 0.05 eV wide. Within that stretch it comes nearest at 4.29 eV, where ε is 2.5 + 16i across c and −2.3 + 15i along c."]}, "run_times": {"this_property": ["r²SCAN single point with independent-particle optics (20 atoms, 224 k-points, 112-point k-mesh for the optics, 307 bands, k·p interpolation between the k-points): 3.0 min on 4 vCPUs (AMD EPYC)."]}}